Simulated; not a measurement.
{"defect": "interstitial O", "place": "3.8 Å into the Si from interface 2, Si(001) under Si₂N₂O", "stack": "Si₂N₂O on Si(001)", "series": ["interstitial O in a stack of Si₂N₂O on Si(001), by its depth at interface 2, Si(001) under Si₂N₂O"], "model": "The clean cell has 244 atoms and is 11.5 × 11.5 Å in the plane. It repeats 18 Å of Si and 10 Å of amorphous Si₂N₂O, with no vacuum. In the plane the Si has r²SCAN's lattice constant (a = 5.444 Å). The film is one small, fully bonded network of about 2.9 g/cm³, which stands in for the glass. The channel's atoms with one, two and three bonds to O or N number 2, 6 and 1 at interface 1, and 2, 6 and 1 at interface 2. The cell is one of 48 networks that were annealed by switching bonds under a model of springs, with eight H atoms on chosen sorts of site. The learned potential PET-MAD relaxed the lowest, and r²SCAN chose among eight for a low energy, a clean gap, a small field in the channel and a usual density. The first choice broke bonds as it aged, and this is a later one. The cell was aged until 47 anneals and pushes with PET-MAD proposed nothing that r²SCAN put 0.01 eV lower. r²SCAN then relaxed its atoms and its period. A real interface has many local structures, and this is only one.", "method": "Plane-wave PAW DFT in our DFT code, with waves that fade out about a cutoff of 510 eV and end at 561, the one k-point (¼, ¼, ¼) and 0.01 eV of Gaussian smearing. The meta-GGA r²SCAN and the screened hybrid HSE06 each relaxed all the atoms, at a fixed lattice. The learned potential PET-MAD, which knows no charge, relaxed 70 starts near this site and proposed 22 forms. Rough neutral single points, and then the relaxed states' orbitals, suggested which charges could be stable with the Fermi level between about -0.2 and 1.4 eV on HSE06's scale below. No charge past ±4 was tried, nor past ±2 in a cell that differs from the clean one only by an O atom or an added H. r²SCAN relaxed the likeliest forms, and some that were built by rule, with the charge +1, 0 or −2. In each charge that it held, it also relaxed any new form among the lowest two that another learned potential found from those forms and 32 or more distortions. That search had two rounds, whose starts and forms are counted together, repeats included. The second had more and other distortions, and handed up to twice as many forms to r²SCAN. HSE06 relaxed the lowest of them and further starts, with the charge +1 or 0. Each charge's lowest state was then solved again, in every functional, with a free spin and a search for lower electronic states. A charge counts only if it stays at the defect. Its periodic images are removed by this study's own solution of Komsa and Pasquarello's model, with a Gaussian charge and a fitted dipole between layers of calculated permittivity, lined up at the far atoms. As a check, HSE06 relaxed each state again in a cell of twice the area, without that search. A layer's band edges are calculated apart, in the same functional on a k-mesh, and lined up by the potential at its inner atoms. They are the bulk material's, and lack a thin layer's confinement, though a monolayer's are those of the lone sheet. A crystal's have r²SCAN's shift from spin–orbit coupling, which nothing else has, and a glass's lie in the tails of its bands. No energy has vibrations or temperature.", "known_errors": "Against 10 measured levels of dangling bonds at Si and SiC under SiO₂, HSE06 was 0.58 eV off on average (28% of the gap). That failed our check, as it did no better between like cases than predicting no change. On Si its +1/0 levels were on average 0.31 eV too low (28%), and its 0/−1 levels 0.13 eV too high (12%). On SiC those of a C adatom over a second-layer C, which may not be the measured centre, were 2.01 eV too high (62%). Against 46 measured levels of main-group defects in bulk crystals, placed in the middle of such stacks' channels, HSE06 gave a value for 43, and was 0.13 eV off on average (7% of the gap). That missed our marks, but beat predicting no change between like cases. Against 24 measured levels of transition metals placed likewise, HSE06 was 0.18 eV off on average (13% of the gap). That passed our check. Against 9 measured levels in insulators, which are less surely assigned, HSE06 gave a value for 7, and was 0.54 eV off on average (8% of the insulator's calculated gap), mostly too low. That missed our marks, but beat predicting no change between like cases. Against 36 measured valence offsets at insulators, HSE06 was 0.73 eV off on average (36% of their size), mostly too low. That missed our marks, but beat predicting no change between like cases. HSE06's isotropic hyperfine couplings were a median of 22% from 9 measured ones. That missed our marks, but beat predicting no change between like cases. A 4×4 k-mesh moved r²SCAN's formation energies of seven defects by up to 0.03 eV (about 1%) in a stack on Si that is 12 Å wide, and a Si vacancy's by 0.18 eV (about 5%) in one of 11 Å. The search for forms had one round unless the method says two, and it can miss a lower one, above all in a glass. After one round, a harder search put some charge over 0.1 eV lower in r²SCAN in 18 of 70 random defects, by 0.55 eV on average (19% of those formation energies) and up to 1.3. After two, a third round did so in 8 of 50 others, by 0.47 eV on average (23% of those formation energies) and up to 1.0. A state with fewer than two unpaired electrons had our DFT code's light search for lower electronic states, and its standard one lowered none of 180 such states. In 139 defects, VASP's r²SCAN levels on the same structures differed by 0.02 eV on average (0.8% of the first layer's HSE06 gap).", "notes": ["None of the other charges that were tried gave HSE06 a deep level in that range. This cell can't show a shallow level."], "conventions": "Edges, levels and orbitals count from each functional's own valence edge of Si, where that layer comes nearest to the defect. A formation energy has the Fermi level there, and exchanges atoms with O₂ molecules. Atoms keep their numbers in the clean stack. The near atoms' places count from the defect's centre, with z across the layers. Each is at its periodic image nearest that, so a bond may cross the cell's edge. An IAO charge is an atom's charge in our DFT code's intrinsic atomic orbitals.", "band_edges_eV": {"HSE06": {"Si": {"valence": 0.0, "conduction": 1.13}, "amorphous Si₂N₂O": {"valence": -1.79, "conduction": 3.22}}, "HISS": {"Si": {"valence": 0.0, "conduction": 1.41}, "amorphous Si₂N₂O": {"valence": -2.09, "conduction": 3.79}}, "TASK": {"Si": {"valence": 0.0, "conduction": 1.0}, "amorphous Si₂N₂O": {"valence": -1.66, "conduction": 3.63}}, "r²SCAN": {"Si": {"valence": 0.0, "conduction": 0.76}, "amorphous Si₂N₂O": {"valence": -1.44, "conduction": 2.63}}, "G₀W₀ from HSE06, in the bulk crystal, on HSE06's scale, with no like correction to the defect's levels": {"known_error": "G₀W₀'s edges aren't shown to be better than the hybrids'. It has no vertex terms or vibrations, its gap of Si is 1.41 eV, or 26% over the 1.12 measured at room temperature, and a start from r²SCAN made seven crystals' gaps 6 to 15% narrower.", "Si": {"valence": -0.55, "conduction": 0.86}}}, "lowest held charges as the Fermi level rises through the gap of Si": {"HSE06": ["0"], "HISS": ["0"], "TASK": ["0"], "r²SCAN": ["0"]}, "charge_states": [{"charge": "0", "formation_energy_eV": {"HSE06": -3.07, "HISS": -3.36, "r²SCAN": -3.24}, "in_HSE06": {"net_spin_moment_mu_B": 0, "atoms": [{"atom": "O245", "bonds_angstrom": {"Si33": 1.639, "Si25": 1.644}, "bond_angles_degrees": [144.0], "iao_charge": -0.91}, {"atom": "Si25", "bonds_angstrom": {"O245": 1.644, "Si32": 2.303, "Si13": 2.387, "Si15": 2.393}, "bond_angles_degrees": [90.0, 98.6, 111.7, 112.4, 114.6, 125.9], "iao_charge": 0.55, "iao_charge_in_the_clean_stack": 0.01}, {"atom": "Si33", "bonds_angstrom": {"O245": 1.639, "Si23": 2.315, "Si42": 2.333, "Si37": 2.347}, "bond_angles_degrees": [95.2, 104.2, 112.1, 113.2, 113.7, 117.3], "iao_charge": 0.55, "iao_charge_in_the_clean_stack": 0.0}], "new_bonds_angstrom": {"Si25–O245": 1.64, "Si33–O245": 1.64}, "broken_bonds_angstrom": {"Si25–Si33": 3.12}, "largest_move_of_a_host_atom_angstrom": {"within 5 Å": 0.38, "beyond": 0.1}, "included_correction_for_periodic_images_eV": 0.0, "near_atoms_angstrom": {"O245": [0.0, 0.0, 0.0], "Si33": [-0.25, 1.04, 1.24], "Si25": [-0.3, -1.53, -0.53], "Si15": [1.75, -1.49, -1.77], "Si23": [-0.28, 2.94, -0.09], "Si6": [0.99, 0.48, -2.83], "Si13": [-2.48, -1.17, -1.43], "Si42": [1.68, 0.85, 2.54], "Si14": [1.46, 2.53, -1.59], "Si32": [-0.28, -3.14, 1.11], "Si1": [-2.02, 0.81, -2.63], "Si37": [-2.2, 0.76, 2.51], "N135": [-0.6, 0.11, -3.41], "Si27": [3.49, -1.21, -0.21], "Si34": [3.54, 0.76, 1.1], "Si11": [-2.18, 2.79, -1.42], "Si41": [1.66, -3.08, 2.47]}}, "change of HSE06's formation energy in a cell of twice the area, eV": -0.03, "higher_forms_without_the_electronic_search": {"r²SCAN": [{"eV_higher": 0.58, "net_spin_moment_mu_B": 0, "new_bonds_angstrom": {"Si33–O245": 1.62, "Si42–O245": 1.62}, "broken_bonds_angstrom": {"Si33–Si42": 3.15}}, {"eV_higher": 0.71, "net_spin_moment_mu_B": 0, "new_bonds_angstrom": {"Si25–O245": 1.63, "Si32–O245": 1.63}, "broken_bonds_angstrom": {"Si25–Si32": 3.06}}]}}], "charges_tried_and_not_held": {"HSE06": {"+1": "a hole lay in the stack's own filled states, wholly or in part"}, "r²SCAN": {"+1": "a hole lay in the stack's own filled states, wholly or in part"}}, "agreement_of_the_functionals": {"formation_energies_of_one_sign": "1 of 1"}, "run_times": ["r²SCAN relaxation in our DFT code, 9 runs (244 to 245 atoms): 43 to 466 s each on 16 vCPUs (AMD EPYC, Intel Xeon).", "search of the defect's forms with the learned potential PET-MAD, 2 runs (245 atoms): 317 to 514 s each on 16 vCPUs (AMD EPYC, Intel Xeon).", "r²SCAN single point with a search for lower states in our DFT code, 2 runs (244 to 245 atoms): 87 to 125 s each on 16 vCPUs (AMD EPYC).", "r²SCAN rough single points on the proposed forms in our DFT code, 6 runs (245 atoms): 55 to 91 s each on 16 vCPUs (AMD EPYC).", "relaxations with a learned potential, and not DFT, 2 runs (245 atoms): 6 to 8 s each on one shared H100.", "HSE06 relaxation in our DFT code, 3 runs (244 to 245 atoms): 251 to 2,163 s each on 16 vCPUs (AMD EPYC, Intel Xeon).", "HSE06 single point with a search for lower states in our DFT code, 2 runs (244 to 245 atoms): 364 to 566 s each on 32 vCPUs (AMD EPYC).", "HISS single point with a search for lower states in our DFT code (245 atoms): 77 s on one H100.", "HISS single point with a search for lower states in our DFT code (244 atoms): 365 s on 32 vCPUs (AMD EPYC).", "TASK single point with a search for lower states in our DFT code (245 atoms): 11 s on one H100.", "TASK single point with a search for lower states in our DFT code (244 atoms): 93 s on 16 vCPUs (AMD EPYC).", "HSE06 relaxation in our DFT code (488 atoms): 35 s on one H200.", "HSE06 relaxation in our DFT code (489 atoms): 33 s on one H100."]}